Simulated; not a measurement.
{"formula": "Ba4Se3S", "space_group": "Cmmm", "property": "spin–orbit splittings at the band edges", "method": {"name": "r²SCAN with spin–orbit coupling", "program": "dft", "known_error": "In our tests on 11 semiconductors with no atom heavier than tellurium, r²SCAN's split-off energies were typically 5% under the measured ones (in Carrier and Wei, arXiv:cond-mat/0403409), while its gaps are usually too narrow, and its spin splittings have had only one test against measurement (Sakano et al., arXiv:1205.3005)."}, "notes": ["The bands, and so the gap, were made self-consistent with spin–orbit coupling, with no atom moved.", "The crystal has an inversion, which with time reversal keeps every level twofold, so no band's spins are split.", "The remaining notes are on the crystal's structure and ground state.", "The gap in r²SCAN+rVV10 is typically 20 to 30% too narrow, by our tests."], "caution": "Some of these results are doubtful; see the notes after them.", "structure": {"cell": {"a": 9.271, "b": 13.11, "c": 4.634}, "sites": [["Ba", "4g", 0.2446, 0, 0], ["Ba", "4j", 0, 0.2472, 0.5], ["Se", "2c", 0.5, 0, 0.5], ["Se", "4e", 0.25, 0.25, 0], ["S", "2d", 0, 0, 0.5]], "relaxed_in": "r²SCAN+rVV10", "starting_structure": "a calculated one from the Alexandria database"}, "values": {"r²SCAN_gap_without_the_coupling_eV": 2.38, "r²SCAN_gap_with_the_coupling_eV": 2.27, "valence_top_at": "Γ", "conduction_bottom_at": "Γ", "valence_spin_splitting_meV": 0, "valence_spin_splitting_coefficient_α_eV_Å": 0, "conduction_spin_splitting_meV": 0, "conduction_spin_splitting_coefficient_α_eV_Å": 0}, "ground_state": {"method": "r²SCAN+rVV10", "program": "dft", "energy_above_hull_meV_per_atom": 5, "magnetic_order": "none"}, "notes_on_the_results": {"notes": ["Without the coupling, the valence edge at Γ has three levels within 15 meV. With it, the second pair of levels there lies 11 meV lower than the first, and the third 169 meV lower. The closest fit to one threefold level has a split-off energy of 163 meV. That doesn't count as a value, since without the coupling another level lies only 170 meV beyond them, and may be among those pairs.", "Without the coupling, the conduction edge isn't a threefold level that lies clear of the other bands, so it gets no split-off energy."]}, "run_times": {"this_property": ["r²SCAN single point, 2 runs (8 atoms): 7 s (32 k-points) and 13 s (128 k-points) on 4 vCPUs (AMD EPYC).", "r²SCAN single point with band energies, 2 runs (8 atoms, 32 k-points): 20 s (bands at 79 k-points) and 20 s (bands at 22 k-points) on 4 vCPUs (AMD EPYC).", "r²SCAN+SOC single point with band energies (8 atoms, 32 k-points, with a search for the band edges over many further k-points): 17 s on 16 vCPUs (AMD EPYC).", "Together these used 8.5 vCPU-minutes."]}}